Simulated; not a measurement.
{"material": "amorphous Hf₂La₂O₇ on Si", "family": "amorphous insulators on silicon, germanium and other cubic channels", "design": {"channel": "Si", "host": "Hf", "guest": "La", "share": 0.5, "nitrogen": 0}, "what": "one periodic stack of amorphous Hf₂La₂O₇ and Si(001), with two interfaces", "formula": "Hf20La20O86Si88", "method": "A stack is periodic, with two abrupt interfaces on Si(001), and has no native oxide, interlayer, hydrogen or fixed charge. The insulator has just enough extra anions to take the electrons of the faces' cut bonds. The insulator was melted and quenched between the faces by the learned potential PET-MAD, with every mass set to 25 u, under restraints that keep the channel whole, its back bonds free of anions, the anions apart and the film unpolarised. Then r²SCAN relaxed it for up to about eight steps at one k-point, with the channel's inner planes held, and lined up the two sides by the potentials at their atoms. The insulator's edges are medians over 6 cells of the glass alone, which PET-MAD quenched and r²SCAN relaxed. They are from PBE0 with 1/ε∞ of exact exchange, in one snapshot of PET-MAD's zero-point and 300 K vibrations. The channel's edges are HSE06's at r²SCAN's lattice, with the valence edge raised as spin–orbit coupling raises r²SCAN's. The code is our DFT code, but for the channel's lattice and spin–orbit shift and the glass's ε∞, which are VASP's.", "check_against_measurements": {"summary": "This method failed its check, against internal photoemission from one group on 12 channels and photoemission from seven groups on silicon. Between channels, a change in the insulator's conduction edge over the channel's valence edge was 0.68 eV off (root mean square), where 0.5 was allowed and predicting no change gives 0.70. A change of insulator was 0.69 eV off for electrons, against 0.64, and 0.87 for holes, against 0.92. Without silica, both were about twice as far off as predicting no change. Against internal photoemission, the conduction edges of insulators other than silica lay 0.5 eV too low on silicon, on average, and 0.5 eV too high on germanium. Barriers for holes were 0.7 eV too high on average, and Al₂O₃'s and HfO₂'s on silicon 0.9 to 2.3 eV too high. Nine of the alloy channels weren't compared, SiGe among them. The channel's gap, which the barrier for electrons subtracts, is unchecked, as are the density, the permittivity and the bonds.", "properties": {}}, "caveats": ["The potential feels no long-range field, and it sets where the ions near the interface end up, and so the interface's dipole. Melting eight pairs again in r²SCAN moved their mean barriers by up to 0.7 eV, and the standard errors leave that out.", "A stack has a gap if r²SCAN gives it over 0.3 eV at its one k-point. The others are averaged in, and the mean is unsound if they are the majority.", "By our own rule, a cell is partly crystallised if its cations' strongest Bragg peak is over half a perfect crystal's. Glassy ones have 0.15 to 0.4 of it, and some lie between.", "The hybrid's gaps of these glasses can miss those of real films by about 2 eV either way. Silica's is 9.9 eV against a measured 8.9 (Afanas'ev and Stesmans, 2000)."], "against_photoemission": "This very pair wasn't compared. In the check's Al₂Hf₂O₇ on Si, the insulator's conduction edge over the channel's valence edge is 0.76 eV below one group's measured value, and the barrier for holes is 1.77 eV above one group's measured value. In the check's AlLaO₃ on Si, the insulator's conduction edge over the channel's valence edge is within 0.1 eV of one group's measured value, and the barrier for holes is 0.36 eV above what follows from that group's gap of the insulator. In the check's HfO₂ on Si, the insulator's conduction edge over the channel's valence edge is 0.65 eV below the median of 3 series of measurements (whose values span 0.1 eV), and the barrier for holes is 1.12 eV above the median of 6 series of measurements (whose values span 0.6 eV). In the check's Hf₀.₇Si₀.₃O₂ on Si, the insulator's conduction edge over the channel's valence edge is 0.37 eV below the median of 2 series of measurements (whose values span 0.5 eV), and the barrier for holes is 1.20 eV above the median of 2 series of measurements (whose values span 0.6 eV). In the check's Hf₀.₉Si₀.₁O₂ on Si, the insulator's conduction edge over the channel's valence edge is 0.25 eV below one group's measured value, and the barrier for holes is 0.63 eV above one group's measured value. In the check's LaLuO₃ on Si, the insulator's conduction edge over the channel's valence edge is 0.12 eV below one group's measured value, and the barrier for holes is 0.21 eV above what follows from that group's gap of the insulator. In the check's LaScO₃ on Si, the insulator's conduction edge over the channel's valence edge is 0.18 eV below one group's measured value, and the barrier for holes is within 0.1 eV of what follows from that group's gap of the insulator. This design may miss by another amount.", "this_stack": {"electron_barrier_ev": 1.812, "hole_barrier_ev": 2.841, "r2scan_gap_at_one_k_point_ev": 1.213}, "mean_of_all_stacks": {"electron_barrier_ev": 1.692, "hole_barrier_ev": 2.958, "percent_with_a_gap": 90.0}, "partly_crystallised": false, "strongest_bragg_peak_of_the_cations": 0.196, "mean_atom_of_the_channel_faces": {"bonds_to_insulator_anions": 2.0, "bonds_to_insulator_cations": 0.0, "bonds_along_the_face": 0.0, "share_with_under_four_bonds": 0.0}, "largest_force_left_ev_angstrom": 0.03, "quench_ps": 13.8, "structure_from_learned_potential": {"lattice_angstrom": [[10.88, 0.0, 0.0], [0.0, 10.88, 0.0], [0.0, 0.0, 30.941]], "sites_fractional": [["Si", 0.9714, 0.9823, 0.4425], ["Si", 0.2787, 0.2667, 0.4445], ["Si", 0.0124, 0.5307, 0.4402], ["Si", 0.2274, 0.7299, 0.4398], ["Si", 0.5331, 0.0096, 0.4462], ["Si", 0.7284, 0.2283, 0.4378], ["Si", 0.4784, 0.4795, 0.4376], ["Si", 0.7752, 0.7603, 0.4412], ["Si", 0.124, 0.3717, 0.401], ["Si", 0.3815, 0.1179, 0.4016], ["Si", 0.1231, 0.8802, 0.3988], ["Si", 0.3668, 0.6204, 0.3952], ["Si", 0.6206, 0.3708, 0.395], ["Si", 0.8694, 0.1185, 0.3949], ["Si", 0.6279, 0.8691, 0.3985], ["Si", 0.8761, 0.6269, 0.3931], ["Si", 0.9991, 0.249, 0.3538], ["Si", 0.2517, 0.0013, 0.3546], ["Si", 0.0032, 0.7547, 0.3515], ["Si", 0.2445, 0.4945, 0.352], ["Si", 0.4964, 0.2445, 0.3523], ["Si", 0.7455, 0.9949, 0.3513], ["Si", 0.4979, 0.7479, 0.3534], ["Si", 0.7483, 0.4978, 0.352], ["Si", 0.125, 0.125, 0.3077], ["Si", 0.375, 0.375, 0.3077], ["Si", 0.125, 0.625, 0.3077], ["Si", 0.375, 0.875, 0.3077], ["Si", 0.625, 0.125, 0.3077], ["Si", 0.875, 0.375, 0.3077], ["Si", 0.625, 0.625, 0.3077], ["Si", 0.875, 0.875, 0.3077], ["Si", 0.0, 0.0, 0.2637], ["Si", 0.25, 0.25, 0.2637], ["Si", 0.0, 0.5, 0.2637], ["Si", 0.25, 0.75, 0.2637], ["Si", 0.5, 0.0, 0.2637], ["Si", 0.75, 0.25, 0.2637], ["Si", 0.5, 0.5, 0.2637], ["Si", 0.75, 0.75, 0.2637], ["Si", 0.125, 0.375, 0.2198], ["Si", 0.375, 0.125, 0.2198], ["Si", 0.125, 0.875, 0.2198], ["Si", 0.375, 0.625, 0.2198], ["Si", 0.625, 0.375, 0.2198], ["Si", 0.875, 0.125, 0.2198], ["Si", 0.625, 0.875, 0.2198], ["Si", 0.875, 0.625, 0.2198], ["Si", 0.0, 0.25, 0.1758], ["Si", 0.25, 0.0, 0.1758], ["Si", 0.0, 0.75, 0.1758], ["Si", 0.25, 0.5, 0.1758], ["Si", 0.5, 0.25, 0.1758], ["Si", 0.75, 0.0, 0.1758], ["Si", 0.5, 0.75, 0.1758], ["Si", 0.75, 0.5, 0.1758], ["Si", 0.125, 0.125, 0.1319], ["Si", 0.375, 0.375, 0.1319], ["Si", 0.125, 0.625, 0.1319], ["Si", 0.375, 0.875, 0.1319], ["Si", 0.625, 0.125, 0.1319], ["Si", 0.875, 0.375, 0.1319], ["Si", 0.625, 0.625, 0.1319], ["Si", 0.875, 0.875, 0.1319], ["Si", 0.0029, 0.9952, 0.0865], ["Si", 0.2513, 0.2522, 0.0868], ["Si", 0.0025, 0.4961, 0.0879], ["Si", 0.2504, 0.7559, 0.087], ["Si", 0.4961, 0.0023, 0.0872], ["Si", 0.7495, 0.254, 0.0868], ["Si", 0.5007, 0.4989, 0.0871], ["Si", 0.7506, 0.7562, 0.0886], ["Si", 0.1284, 0.3757, 0.0412], ["Si", 0.3791, 0.1334, 0.0413], ["Si", 0.1346, 0.8813, 0.0384], ["Si", 0.3816, 0.6342, 0.0452], ["Si", 0.6274, 0.381, 0.0404], ["Si", 0.8774, 0.1245, 0.045], ["Si", 0.6257, 0.8818, 0.0442], ["Si", 0.8834, 0.6329, 0.0477], ["Si", 0.0164, 0.2274, 0.9997], ["Si", 0.2429, 0.0329, 0.9938], ["Si", 0.0295, 0.7226, 0.0002], ["Si", 0.2457, 0.524, 0.0023], ["Si", 0.5213, 0.2378, 0.9952], ["Si", 0.7304, 0.0262, 0.0009], ["Si", 0.5277, 0.7363, 0.9998], ["Si", 0.7415, 0.5353, 0.0034], ["La", 0.9895, 0.0136, 0.6017], ["O", 0.1366, 0.4986, 0.6534], ["La", 0.796, 0.0713, 0.8112], ["O", 0.968, 0.0798, 0.6848], ["O", 0.7909, 0.6555, 0.574], ["O", 0.387, 0.8151, 0.6537], ["La", 0.6608, 0.063, 0.5458], ["La", 0.1855, 0.9662, 0.813], ["O", 0.5854, 0.003, 0.6913], ["O", 0.2379, 0.4853, 0.8823], ["O", 0.9104, 0.1642, 0.874], ["O", 0.912, 0.6691, 0.7056], ["O", 0.9131, 0.3717, 0.5683], ["O", 0.4542, 0.7097, 0.7406], ["O", 0.9767, 0.8708, 0.7964], ["Hf", 0.1901, 0.2632, 0.7894], ["O", 0.1355, 0.9053, 0.8834], ["O", 0.2958, 0.7719, 0.483], ["La", 0.9989, 0.2695, 0.5005], ["O", 0.842, 0.9025, 0.8681], ["O", 0.4687, 0.2485, 0.7205], ["La", 0.495, 0.6098, 0.6326], ["O", 0.6791, 0.4039, 0.6327], ["O", 0.4361, 0.322, 0.8625], ["O", 0.4142, 0.9102, 0.775], ["O", 0.849, 0.2521, 0.776], ["O", 0.7999, 0.9729, 0.7402], ["Hf", 0.2755, 0.1779, 0.5566], ["La", 0.5079, 0.3566, 0.7912], ["La", 0.2978, 0.785, 0.9081], ["O", 0.2691, 0.3232, 0.5963], ["Hf", 0.9686, 0.2382, 0.7219], ["O", 0.8256, 0.4954, 0.9622], ["O", 0.6359, 0.1198, 0.4585], ["La", 0.4201, 0.1222, 0.8865], ["La", 0.298, 0.2533, 0.6739], ["O", 0.5163, 0.9487, 0.4939], ["O", 0.0009, 0.0558, 0.4863], ["La", 0.7244, 0.4826, 0.5239], ["O", 0.0603, 0.8245, 0.5838], ["O", 0.3499, 0.0283, 0.6932], ["O", 0.8829, 0.8627, 0.4565], ["Hf", 0.3232, 0.8224, 0.7154], ["La", 0.6388, 0.8766, 0.8998], ["O", 0.4299, 0.8952, 0.8655], ["O", 0.2815, 0.7173, 0.8266], ["O", 0.4819, 0.7946, 0.9547], ["O", 0.1986, 0.1783, 0.8517], ["O", 0.0234, 0.6555, 0.8639], ["O", 0.09, 0.5561, 0.569], ["O", 0.9343, 0.4301, 0.7372], ["Hf", 0.6041, 0.3273, 0.6863], ["O", 0.6828, 0.2766, 0.5631], ["O", 0.5879, 0.9063, 0.597], ["O", 0.378, 0.3759, 0.4542], ["O", 0.1473, 0.3076, 0.7234], ["La", 0.4762, 0.73, 0.5156], ["O", 0.6352, 0.138, 0.9845], ["Hf", 0.4241, 0.4559, 0.9062], ["O", 0.9676, 0.7507, 0.9531], ["La", 0.7433, 0.2846, 0.908], ["La", 0.0833, 0.309, 0.8926], ["O", 0.0908, 0.6101, 0.7717], ["O", 0.0624, 0.3877, 0.8198], ["O", 0.9045, 0.4365, 0.8813], ["O", 0.9788, 0.3103, 0.6485], ["O", 0.4722, 0.2757, 0.9471], ["Hf", 0.7672, 0.0389, 0.6825], ["O", 0.6138, 0.4602, 0.9057], ["O", 0.307, 0.0439, 0.5988], ["O", 0.7403, 0.6968, 0.4869], ["O", 0.1353, 0.6191, 0.9835], ["O", 0.3806, 0.6911, 0.5766], ["O", 0.7892, 0.2899, 0.4803], ["O", 0.1789, 0.7151, 0.6934], ["O", 0.6311, 0.0934, 0.8837], ["O", 0.2913, 0.4287, 0.7913], ["O", 0.8132, 0.6022, 0.8031], ["O", 0.3303, 0.4817, 0.9625], ["O", 0.6613, 0.7056, 0.6588], ["Hf", 0.519, 0.3272, 0.5894], ["O", 0.5427, 0.4984, 0.567], ["Hf", 0.0523, 0.5597, 0.7122], ["O", 0.6372, 0.636, 0.9879], ["O", 0.9463, 0.4937, 0.4855], ["Hf", 0.4541, 0.9895, 0.6392], ["Hf", 0.475, 0.0674, 0.7478], ["O", 0.5421, 0.5428, 0.4788], ["La", 0.9733, 0.9917, 0.9182], ["O", 0.2252, 0.2199, 0.4914], ["Hf", 0.461, 0.7498, 0.8096], ["Hf", 0.1892, 0.555, 0.8226], ["La", 0.994, 0.8695, 0.7208], ["Hf", 0.8941, 0.7533, 0.8334], ["O", 0.7663, 0.229, 0.6879], ["O", 0.5978, 0.1353, 0.7875], ["O", 0.8251, 0.9081, 0.5602], ["O", 0.5155, 0.1755, 0.6321], ["La", 0.6884, 0.6543, 0.7343], ["O", 0.5444, 0.574, 0.8002], ["O", 0.9481, 0.2609, 0.9549], ["O", 0.7789, 0.674, 0.8897], ["O", 0.4504, 0.4032, 0.6516], ["O", 0.1842, 0.9083, 0.7443], ["O", 0.7818, 0.9652, 0.9569], ["La", 0.1973, 0.6957, 0.6144], ["Hf", 0.9172, 0.593, 0.9162], ["Hf", 0.8157, 0.2911, 0.6165], ["O", 0.8491, 0.8916, 0.6513], ["O", 0.0574, 0.1392, 0.7718], ["Hf", 0.085, 0.3986, 0.6013], ["O", 0.3351, 0.1531, 0.781], ["O", 0.6329, 0.4555, 0.7278], ["La", 0.9539, 0.7202, 0.5309], ["O", 0.1244, 0.1273, 0.9806], ["O", 0.643, 0.7759, 0.8283], ["O", 0.1111, 0.6393, 0.4553], ["O", 0.472, 0.6261, 0.8777], ["O", 0.7959, 0.1092, 0.6122], ["Hf", 0.7433, 0.8018, 0.6093], ["O", 0.4516, 0.2121, 0.5443], ["Hf", 0.8812, 0.4175, 0.8024], ["O", 0.708, 0.3953, 0.8307], ["O", 0.0852, 0.1973, 0.5665], ["O", 0.3052, 0.9963, 0.9483], ["Hf", 0.6516, 0.5704, 0.8534]]}, "structure_after_r2scan": {"lattice_angstrom": [[10.88, 0.0, 0.0], [0.0, 10.88, 0.0], [0.0, 0.0, 30.941]], "sites_fractional": [["Si", 0.9698, 0.9833, 0.4415], ["Si", 0.2766, 0.2691, 0.4433], ["Si", 0.0112, 0.5307, 0.4386], ["Si", 0.2251, 0.7302, 0.4389], ["Si", 0.5295, 0.0094, 0.4444], ["Si", 0.7258, 0.2277, 0.4372], ["Si", 0.4768, 0.4795, 0.437], ["Si", 0.7736, 0.7611, 0.4397], ["Si", 0.1237, 0.3728, 0.3999], ["Si", 0.3785, 0.119, 0.4012], ["Si", 0.1219, 0.8808, 0.3984], ["Si", 0.3665, 0.6217, 0.395], ["Si", 0.6197, 0.3718, 0.3948], ["Si", 0.8681, 0.1199, 0.3944], ["Si", 0.6262, 0.8698, 0.3976], ["Si", 0.875, 0.6274, 0.3922], ["Si", 0.9989, 0.2489, 0.3532], ["Si", 0.2509, 0.0009, 0.3539], ["Si", 0.0028, 0.7548, 0.3511], ["Si", 0.2453, 0.4954, 0.3515], ["Si", 0.4961, 0.2443, 0.3521], ["Si", 0.7454, 0.9952, 0.3507], ["Si", 0.4975, 0.7476, 0.3527], ["Si", 0.7479, 0.4975, 0.3515], ["Si", 0.125, 0.125, 0.3077], ["Si", 0.375, 0.375, 0.3077], ["Si", 0.125, 0.625, 0.3077], ["Si", 0.375, 0.875, 0.3077], ["Si", 0.625, 0.125, 0.3077], ["Si", 0.875, 0.375, 0.3077], ["Si", 0.625, 0.625, 0.3077], ["Si", 0.875, 0.875, 0.3077], ["Si", 0.0, 0.0, 0.2637], ["Si", 0.25, 0.25, 0.2637], ["Si", 0.0, 0.5, 0.2637], ["Si", 0.25, 0.75, 0.2637], ["Si", 0.5, 0.0, 0.2637], ["Si", 0.75, 0.25, 0.2637], ["Si", 0.5, 0.5, 0.2637], ["Si", 0.75, 0.75, 0.2637], ["Si", 0.125, 0.375, 0.2198], ["Si", 0.375, 0.125, 0.2198], ["Si", 0.125, 0.875, 0.2198], ["Si", 0.375, 0.625, 0.2198], ["Si", 0.625, 0.375, 0.2198], ["Si", 0.875, 0.125, 0.2198], ["Si", 0.625, 0.875, 0.2198], ["Si", 0.875, 0.625, 0.2198], ["Si", 0.0, 0.25, 0.1758], ["Si", 0.25, 0.0, 0.1758], ["Si", 0.0, 0.75, 0.1758], ["Si", 0.25, 0.5, 0.1758], ["Si", 0.5, 0.25, 0.1758], ["Si", 0.75, 0.0, 0.1758], ["Si", 0.5, 0.75, 0.1758], ["Si", 0.75, 0.5, 0.1758], ["Si", 0.125, 0.125, 0.1319], ["Si", 0.375, 0.375, 0.1319], ["Si", 0.125, 0.625, 0.1319], ["Si", 0.375, 0.875, 0.1319], ["Si", 0.625, 0.125, 0.1319], ["Si", 0.875, 0.375, 0.1319], ["Si", 0.625, 0.625, 0.1319], ["Si", 0.875, 0.875, 0.1319], ["Si", 0.002, 0.9953, 0.0867], ["Si", 0.2507, 0.2517, 0.0866], ["Si", 0.0032, 0.495, 0.0876], ["Si", 0.2499, 0.755, 0.0873], ["Si", 0.4966, 0.0008, 0.0875], ["Si", 0.7491, 0.2527, 0.0869], ["Si", 0.501, 0.4987, 0.0875], ["Si", 0.7512, 0.7549, 0.0885], ["Si", 0.1276, 0.3734, 0.0399], ["Si", 0.3763, 0.1287, 0.0419], ["Si", 0.1304, 0.8777, 0.0387], ["Si", 0.3816, 0.6338, 0.0459], ["Si", 0.6254, 0.3779, 0.0407], ["Si", 0.8749, 0.1222, 0.045], ["Si", 0.6246, 0.8793, 0.0441], ["Si", 0.8814, 0.629, 0.0473], ["Si", 0.0143, 0.2218, 0.9994], ["Si", 0.2397, 0.0264, 0.9947], ["Si", 0.0259, 0.7195, 0.9997], ["Si", 0.2466, 0.5252, 0.0027], ["Si", 0.5175, 0.2339, 0.9963], ["Si", 0.7277, 0.0237, 0.0006], ["Si", 0.5276, 0.7331, 0.9997], ["Si", 0.7399, 0.53, 0.0033], ["La", 0.9845, 0.0141, 0.5983], ["O", 0.1312, 0.4984, 0.6519], ["La", 0.8038, 0.0645, 0.8082], ["O", 0.9661, 0.0781, 0.6805], ["O", 0.7899, 0.655, 0.5718], ["O", 0.3844, 0.8131, 0.652], ["La", 0.6543, 0.0676, 0.5436], ["La", 0.1899, 0.9504, 0.8144], ["O", 0.5831, 0.9995, 0.6892], ["O", 0.2322, 0.4722, 0.8818], ["O", 0.9027, 0.1553, 0.873], ["O", 0.9058, 0.6728, 0.7069], ["O", 0.9075, 0.3735, 0.567], ["O", 0.447, 0.699, 0.7378], ["O", 0.9708, 0.863, 0.7951], ["Hf", 0.1852, 0.2483, 0.7879], ["O", 0.1323, 0.8911, 0.8844], ["O", 0.292, 0.7749, 0.4822], ["La", 0.9949, 0.271, 0.4994], ["O", 0.8372, 0.8947, 0.867], ["O", 0.4618, 0.2412, 0.7198], ["La", 0.4892, 0.6079, 0.633], ["O", 0.6721, 0.4035, 0.6326], ["O", 0.4324, 0.311, 0.8627], ["O", 0.4163, 0.8994, 0.773], ["O", 0.8458, 0.2498, 0.773], ["O", 0.8003, 0.9751, 0.7368], ["Hf", 0.2716, 0.1788, 0.5553], ["La", 0.5049, 0.3434, 0.791], ["La", 0.2966, 0.7691, 0.9083], ["O", 0.27, 0.3267, 0.5931], ["Hf", 0.9651, 0.2356, 0.7191], ["O", 0.8215, 0.489, 0.9615], ["O", 0.6323, 0.1192, 0.4567], ["La", 0.4102, 0.1125, 0.8879], ["La", 0.2935, 0.2441, 0.6709], ["O", 0.5138, 0.9482, 0.4922], ["O", 0.9972, 0.0565, 0.4858], ["La", 0.7217, 0.4821, 0.5234], ["O", 0.0611, 0.8281, 0.5796], ["O", 0.3479, 0.0206, 0.6929], ["O", 0.8824, 0.8624, 0.4552], ["Hf", 0.32, 0.818, 0.7137], ["La", 0.6337, 0.8715, 0.8978], ["O", 0.4197, 0.8877, 0.8647], ["O", 0.2799, 0.7032, 0.8257], ["O", 0.4828, 0.789, 0.954], ["O", 0.1893, 0.1639, 0.8503], ["O", 0.017, 0.6456, 0.8618], ["O", 0.0849, 0.5558, 0.5673], ["O", 0.9342, 0.4279, 0.7346], ["Hf", 0.5974, 0.32, 0.685], ["O", 0.6761, 0.28, 0.5622], ["O", 0.5823, 0.9073, 0.5949], ["O", 0.3761, 0.3773, 0.4543], ["O", 0.1473, 0.2925, 0.7217], ["La", 0.4716, 0.7292, 0.5145], ["O", 0.6329, 0.1367, 0.9844], ["Hf", 0.421, 0.4455, 0.9064], ["O", 0.9638, 0.7429, 0.952], ["La", 0.738, 0.2723, 0.9078], ["La", 0.0757, 0.2985, 0.8908], ["O", 0.0969, 0.5991, 0.7691], ["O", 0.0586, 0.3772, 0.8173], ["O", 0.9006, 0.428, 0.8802], ["O", 0.9739, 0.3111, 0.6469], ["O", 0.4629, 0.2725, 0.9489], ["Hf", 0.7636, 0.0372, 0.6791], ["O", 0.6112, 0.4495, 0.9051], ["O", 0.2997, 0.0556, 0.6023], ["O", 0.738, 0.6974, 0.4853], ["O", 0.1368, 0.621, 0.9844], ["O", 0.3778, 0.692, 0.5759], ["O", 0.7841, 0.2846, 0.4811], ["O", 0.1696, 0.7198, 0.69], ["O", 0.619, 0.0859, 0.8851], ["O", 0.2885, 0.4124, 0.791], ["O", 0.8096, 0.5947, 0.8007], ["O", 0.3313, 0.4929, 0.9615], ["O", 0.6582, 0.7031, 0.6562], ["Hf", 0.5112, 0.3282, 0.5884], ["O", 0.5381, 0.4988, 0.5667], ["Hf", 0.0469, 0.5626, 0.7101], ["O", 0.6355, 0.631, 0.9883], ["O", 0.9419, 0.492, 0.4832], ["Hf", 0.4514, 0.9875, 0.6381], ["Hf", 0.4728, 0.06, 0.7471], ["O", 0.5405, 0.5422, 0.4784], ["La", 0.9698, 0.9808, 0.9177], ["O", 0.2222, 0.2227, 0.4902], ["Hf", 0.4569, 0.7372, 0.8071], ["Hf", 0.1873, 0.5399, 0.8212], ["La", 0.9936, 0.8749, 0.7192], ["Hf", 0.8884, 0.7448, 0.832], ["O", 0.7623, 0.226, 0.6855], ["O", 0.6006, 0.1261, 0.7848], ["O", 0.8196, 0.9082, 0.558], ["O", 0.5157, 0.1748, 0.6318], ["La", 0.6891, 0.6437, 0.7318], ["O", 0.538, 0.5629, 0.7994], ["O", 0.9453, 0.252, 0.9542], ["O", 0.7741, 0.6646, 0.8882], ["O", 0.4443, 0.3991, 0.6512], ["O", 0.1844, 0.9011, 0.7451], ["O", 0.7769, 0.9617, 0.9563], ["La", 0.1924, 0.696, 0.6118], ["Hf", 0.9121, 0.5848, 0.9149], ["Hf", 0.8097, 0.2932, 0.6152], ["O", 0.8448, 0.8893, 0.6481], ["O", 0.0479, 0.1293, 0.7697], ["Hf", 0.0809, 0.3993, 0.5996], ["O", 0.3347, 0.1405, 0.7824], ["O", 0.6291, 0.4459, 0.7272], ["La", 0.95, 0.7231, 0.5281], ["O", 0.1211, 0.12, 0.9812], ["O", 0.6367, 0.7657, 0.8268], ["O", 0.1098, 0.6383, 0.4548], ["O", 0.4682, 0.6145, 0.8775], ["O", 0.7913, 0.1112, 0.6093], ["Hf", 0.7379, 0.8012, 0.6064], ["O", 0.4495, 0.2054, 0.5439], ["Hf", 0.8773, 0.4114, 0.8005], ["O", 0.7051, 0.3876, 0.8295], ["O", 0.0824, 0.2018, 0.5656], ["O", 0.3011, 0.9887, 0.9492], ["Hf", 0.646, 0.5603, 0.8527]]}, "definitions": "The barrier for holes is the channel's valence edge less the insulator's, and that for electrons is the insulator's conduction edge less the channel's. By our own rule, the glass's valence edge passes over one filled level for every 20 anions, which in oxides usually puts it 0.2 to 0.7 eV under the highest, and with nitrogen can put it further. Its conduction edge passes over up to as many empty levels that are spread over fewer than ten atoms.", "run_times": ["r²SCAN and HSE06 on the channel's crystal in our DFT code (8 atoms): 26 s on 16 vCPUs (Intel Xeon).", "melt, quench and vibrations of the glass with PET-MAD, 6 runs (99 atoms): 818 to 2,254 s each on 4 vCPUs (AMD EPYC, Intel Xeon).", "r²SCAN relaxation of the glass in our DFT code, 6 runs (99 atoms): 129 to 934 s each on 16 vCPUs (AMD EPYC, Intel Xeon).", "levels of the glass in our DFT code, once with HSE06 and twice with dielectric-dependent PBE0, 6 runs (99 atoms): 466 to 1,230 s each on 16 vCPUs (AMD EPYC, Intel Xeon).", "melt and quench of the insulator on the channel with PET-MAD, 10 runs (214 atoms): 467 to 1,202 s each on 16 vCPUs (AMD EPYC, Intel Xeon).", "r²SCAN relaxation of the stack in our DFT code, 10 runs (214 atoms): 199 to 460 s each on 16 vCPUs (AMD EPYC, Intel Xeon)."]}